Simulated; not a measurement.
{"formula": "CdGeP2", "space_group": "I-42d", "property": "self-trapping of a carrier as a small polaron", "of": {"carrier": "electron"}, "method": {"name": "r²SCAN supercell at one k-point, searched from several distortions in PBEsol, with the carrier's self-interaction avoided by taking its energy from an orbital of the distorted, neutral cell and its forces from a run with a twentieth of it, and corrected for the cell's size", "program": "VASP 6.6.1, with our DFT code for the permittivities, and pydefect 0.10.1 for the correction", "known_error": "In 34 cases in oxides and halides, of which only three were free holes, it agreed with measurement on whether a carrier traps itself."}, "notes": ["A starting distortion around a single atom was calculated for Ge, and for no other element.", "The remaining notes are on the crystal's structure and ground state.", "The gap in r²SCAN is typically 20 to 30% too narrow, by our tests."], "structure": {"cell": {"a": 5.76, "c": 10.828}, "sites": [["Cd", "4a", 0, 0, 0], ["Ge", "4b", 0, 0, 0.5], ["P", "8d", 0.2834, 0.25, 0.125]], "relaxed_in": "r²SCAN", "starting_structure": "a measured one from the Crystallography Open Database"}, "values": {"trapping_energy_eV": 0.0}, "ground_state": {"method": "r²SCAN", "program": "our DFT code", "energy_above_hull_meV_per_atom": 0, "magnetic_order": "none"}, "notes_on_the_results": {"notes": ["The supercell has 48 atoms, and its images lie 10.6 Å apart. In that cell, at one mean-value k-point, away from Γ, VASP relaxed two starting distortions with PBEsol, in which none bound the electron, and then the likeliest of them with r²SCAN. In r²SCAN, at that k-point, the undistorted cell's lowest empty orbital is 49% on P, 39% on Ge and 12% on Cd, counting only what lies within spheres about the atoms, which would miss much of it if it is s-like.", "No self-trapped electron was found. Held on and around one Ge (one with 4 P neighbours), it costs 0.59 eV more than a free electron at the conduction-band bottom, and is on the verge of spreading out. So the trapping energy is given as 0. A large polaron, wider than the cell, isn't ruled out."]}, "run_times": {"this_property": ["Our DFT code, r²SCAN single point (8 atoms, 75 k-points): 7 s on 4 vCPUs (Intel Xeon).", "Our DFT code, r²SCAN DFPT Γ-point phonons, permittivity and Born charges with their ground state (8 atoms, 147 k-points, 256-point k-mesh for the field's response in a reduced basis): 2.2 min on 16 vCPUs (AMD EPYC).", "Our DFT code, r²SCAN DFPT permittivity and Born charges with their ground state (8 atoms, 600 k-points, 1,152-point non-uniform k-mesh for the field's response in a reduced basis): 15 min on 16 vCPUs (Intel Xeon).", "pydefect, finite-size charge corrections: 2 s on 4 vCPUs (Intel Xeon)."]}}